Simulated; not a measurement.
{"formula": "C2H10Cl2N2Pt", "space_group": "P4/mnc", "property": "relaxed structure and formation energy", "method": {"name": "r²SCAN+rVV10", "program": "dft", "known_error": "On molecular and organic crystals with hydrogen in our tests, none with a Hubbard U, it put 14 formation energies 0.1 eV per atom below their measured enthalpies, and made volumes 5% too small, on average. Its competing phases and elements may have used any of our builds. Put on one zero, their energies agreed within 0.13 meV per atom in nine of ten, but about one magnetic run in fifty ended in another state."}, "notes": ["The values with spin–orbit coupling rest on a further run, with no atom moved. All the others leave it out.", "The hull is built from a list of measured and predicted phases of these elements, in the same method. Most of those were relaxed by a learned potential and then loosely by DFT, which in a few left the potential's cell as it was.", "In our tests the cohesive energies of 22 transition metals missed by 0.4 eV per atom on average, and a compound carries its elements' errors in proportion.", "The formation energy leaves out zero-point energy, which matters with so much hydrogen, and in our tests those of compounds rich in N–H bonds lay 0.06 to 0.19 eV per atom below their measured enthalpies.", "The cohesive energy is relative to free atoms, and not to free molecules.", "An organic compound can lie far above the hull and still keep, since its bonds change only over high barriers.", "The groups are judged by their atoms' distances, and leave out bonds to metals.", "A label such as H1 counts that element's sites, in the structure's order.", "The formation energy is relative to N₂ molecules, H₂ molecules, fcc Pt, graphite and Cl₂ molecules.", "Another structure of this formula may hold other molecules, as an isomer does, and then isn't a form of the same compound."], "caution": "Some of these results are doubtful; see the notes after them.", "values": {"formation_energy_eV_per_atom": -0.39, "energy_above_hull_meV_per_atom": 146, "cohesive_energy_eV_per_atom": 3.75, "band_gap_eV": 0.76, "gap_is_direct": true, "least_direct_gap_eV": 0.76, "density_g_per_cm3": 3.28, "volume_Å3_per_atom": 9.77, "magnetic_order": "none", "formation_energy_with_spin_orbit_eV_per_atom": -0.387, "band_gap_with_spin_orbit_eV": 0.73, "least_direct_gap_with_spin_orbit_eV": 0.73, "covalent_groups_of_non_metals_per_formula_unit": {"CH5N": 2}, "dimensions_of_bonding": 0, "is_polar": false, "nearest_neighbours_Å": {"N–H": 1.02, "H–C": 1.09, "N–Pt": 2.07, "Pt–Cl": 2.32}, "neighbours": {"N": "2 H at 1.02 Å (107° apart), 1 C at 1.48 Å and 1 Pt at 2.07 Å (C–N–Pt 123°)", "H1 and H2": "1 C at 1.09 Å", "H3": "1 N at 1.02 Å, facing 1 Cl at 2.46 Å (N–H···Cl 150°)", "Pt1": "4 N at 2.07 Å [PtN₄ square]", "Pt2": "4 Cl at 2.32 Å [PtCl₄ square]", "C": "3 H at 1.09 Å and 1 N at 1.48 Å", "Cl": "1 Pt at 2.32 Å"}, "shortest_distances_of_other_pairs_Å": {"Pt–Pt": 3.17}, "lowest_mixture_of_other_formulas": [{"formula": "NH4Cl", "space_group": "P-43m", "share_of_atoms": 0.706, "formation_energy_eV_per_atom": -0.706, "structure_is_from": "the Materials Project"}, {"formula": "CH4", "space_group": "I-43m", "share_of_atoms": 0.147, "formation_energy_eV_per_atom": -0.258, "structure_is_from": "the Materials Project"}, {"formula": "C", "share_of_atoms": 0.088}, {"formula": "Pt", "share_of_atoms": 0.059}], "energy_above_that_mixture_meV_per_atom": 146}, "measured": ["Measured at 293 K: a = 10.352 Å and c = 6.498 Å (Richardson et al., Physical Chemistry Chemical Physics, 2020; COD 7240949). The relaxed volume is 4.6% smaller. In the measured cell, the relaxed fractional coordinates put every atom but H within 0.05 Å of its measured place, and every H within 0.21 Å. A measured place of H is often rough, above all where it was found with X-rays, which hardly see H and put it too near the atom that it is bonded to.", "Measured: volume 10.24 Å³/atom (293 K, diffraction)."], "structure": {"cell": {"a": 10.242, "c": 6.331}, "sites": [["N", "8h", 0.1059, 0.1722, 0], ["H", "8h", 0.1197, 0.3777, 0], ["H", "16i", 0.016, 0.6865, 0.1411], ["H", "16i", 0.165, 0.1673, 0.1298], ["Pt", "2a", 0, 0, 0], ["Pt", "2b", 0, 0, 0.5], ["C", "8h", 0.0437, 0.3027, 0], ["Cl", "8h", 0.2991, 0.6054, 0]], "relaxed_in": "r²SCAN+rVV10", "before_relaxation": {"source": "a measured one from the Crystallography Open Database", "space_group": "P4/mnc", "cell": {"a": 10.352, "c": 6.498}, "sites": [["N", "8h", 0.102, 0.1706, 0], ["H", "8h", 0.1096, 0.3604, 0], ["H", "16i", 0.0102, 0.6896, 0.1194], ["H", "16i", 0.1515, 0.1672, 0.1118], ["Pt", "2a", 0, 0, 0], ["Pt", "2b", 0, 0, 0.5], ["C", "8h", 0.0415, 0.2989, 0], ["Cl", "8h", 0.3018, 0.6046, 0]]}}, "notes_on_the_results": {"notes": ["DFT reaches this structure both by itself and after a learned potential has taken the relaxation's first steps. No distortion of lower symmetry was looked for, except any that an order of spins or orbitals brings, so the crystal may be unstable against one.", "The strongest bonds, judged by their lengths, form separate PtC₄N₄H₂₀ and PtCl₄ groups, and the shortest contact between those is H–Cl at 2.46 Å. Between atoms other than H it is Pt–Pt at 3.17 Å.", "Another structure of this formula, a measured one (COD 2216035) in space group P2_1/c, lies 1 meV per atom above the crystal, which counts as a tie, and its volume is about 3% larger.", "No moments survive from a start with parallel spins.", "The band gap is direct, at Γ.", "In our tests on crystals of molecules, so narrow a gap in r²SCAN+rVV10 was typically 25 to 40% narrower than HSE06's."]}, "run_times": {"relaxation_and_ground_state": ["The learned potential PET-MAD, first guess at the structure, which DFT may not use (68 atoms): 36 s on 4 vCPUs (AMD EPYC).", "r²SCAN+rVV10 single point, 5 runs (68 atoms): from 9 s (16 k-points, spin-polarised) to 18 s (16 k-points) on 16 vCPUs, summing to 67 s.", "r²SCAN+rVV10 relaxation, 4 runs (68 atoms): from 9 s (16 k-points, 2 steps) to 23 s (24 k-points, 10 steps) on 16 vCPUs (AMD EPYC), summing to 55 s.", "r²SCAN+rVV10 single point with band energies, 2 runs (68 atoms, 45 k-points): 7 s (bands at 3 k-points) and 25 s (bands at 43 k-points) on 16 vCPUs.", "r²SCAN+rVV10+SOC single point with band energies (68 atoms, 16 k-points, bands at 11 k-points): 36 s on 16 vCPUs (Intel Xeon).", "Together these used 53 vCPU-minutes."]}}